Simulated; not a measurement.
{"formula": "Ti4ZnGa3", "space_group": "Fmmm", "property": "relaxed structure and formation energy", "method": {"name": "r²SCAN", "program": "dft", "known_error": "On alloys and other crystals with few anions or none in our tests, it missed measured formation enthalpies by 0.05 eV per atom and volumes by 1.5% on average. Its competing phases and elements may have used one too. Put on one zero, their energies agreed within 0.13 meV per atom in nine of ten, but about one magnetic run in fifty ended in another state."}, "notes": ["A learned potential took the relaxation's first steps, and DFT finished it. No distortion of lower symmetry was looked for, except any that an order of spins or orbitals brings, so the crystal may be unstable against one.", "The hull is built from a list of measured and predicted phases of these elements, in the same method. Most of those were relaxed by a learned potential and then loosely by DFT, which in a few left the potential's cell as it was.", "In our tests the cohesive energies of 22 transition metals missed by 0.4 eV per atom on average, and a compound carries its elements' errors in proportion.", "The states at the Fermi level are averaged over about 0.1 eV.", "A label such as Ga1 counts that element's sites, in the structure's order.", "The formation energy is relative to ω-Ti (lower in r²SCAN than its usual form), hcp Zn and α-Ga.", "Our list of phases has no other structure of this formula, so none was compared."], "structure": {"cell": {"a": 5.619, "b": 7.8, "c": 11.215}, "sites": [["Ti", "16j", 0.25, 0.25, 0.1248], ["Zn", "4a", 0, 0, 0], ["Ga", "4b", 0, 0, 0.5], ["Ga", "8i", 0, 0, 0.2478]], "relaxed_in": "r²SCAN", "before_relaxation": {"source": "a calculated one from the Alexandria database", "space_group": "Fmmm", "cell": {"a": 5.666, "b": 7.813, "c": 11.3}, "sites": [["Ti", "16j", 0.25, 0.25, 0.1249], ["Zn", "4a", 0, 0, 0], ["Ga", "4b", 0, 0, 0.5], ["Ga", "8i", 0, 0, 0.248]]}}, "values": {"formation_energy_eV_per_atom": -0.467, "energy_above_hull_meV_per_atom": 12, "cohesive_energy_eV_per_atom": 4.06, "band_gap_eV": 0.0, "states_at_fermi_level_per_eV_per_atom": 0.67, "unenhanced_sommerfeld_coefficient_mJ_per_K2_per_mol_of_atoms": 1.59, "density_g_per_cm3": 6.3, "volume_Å3_per_atom": 15.36, "magnetic_order": "none", "dimensions_of_bonding": 3, "is_polar": false, "nearest_neighbours_Å": {"Ti–Ga": 2.77, "Zn–Ga": 2.78}, "neighbours": {"Ti": "6 Ga (2 at 2.77, 2 at 2.78 and 2 at 2.80 Å), 2 Zn at 2.78 Å and 4 Ti (1 at 2.80 and 3 at 2.81 Å) [cuboctahedron]", "Zn": "4 Ga (2 at 2.78 and 2 at 2.81 Å) and 8 Ti at 2.78 Å [cuboctahedron]", "Ga1": "8 Ti at 2.78 Å, 2 Zn at 2.81 Å and 2 Ga at 2.83 Å [cuboctahedron]", "Ga2": "8 Ti (4 at 2.77 and 4 at 2.80 Å), 1 Zn at 2.78 Å and 3 Ga (2 at 2.81 and 1 at 2.83 Å) [cuboctahedron]"}, "lowest_mixture_of_other_formulas": [{"formula": "Ti5Ga3", "space_group": "I4/mcm", "share_of_atoms": 0.5, "formation_energy_eV_per_atom": -0.507, "structure_is_from": "the Materials Project"}, {"formula": "TiGa", "space_group": "P4/mmm", "share_of_atoms": 0.25, "formation_energy_eV_per_atom": -0.527, "structure_is_from": "the Materials Project"}, {"formula": "TiZn2Ga", "space_group": "P4/mmm", "share_of_atoms": 0.25, "formation_energy_eV_per_atom": -0.374, "structure_is_by_analogy": true}], "energy_above_that_mixture_meV_per_atom": 12}, "notes_on_the_results": {"notes": ["The relaxed crystal is itself among the listed phases, one from Alexandria.", "No lower state came from starting with parallel or opposed spins. The first, coarse run had moments, which died in the relaxation."]}, "run_times": {"relaxation_and_ground_state": ["The learned potential PET-MAD, first guess at the structure, which DFT may not use (8 atoms): 13 s on 4 vCPUs (AMD EPYC).", "r²SCAN single point, 11 runs: from 5 s (8 atoms, 320 k-points, light settings) to 53 s (16 atoms, 160 k-points, spin-polarised, light settings) on 4 vCPUs, summing to 5.2 min.", "r²SCAN relaxation, 2 runs (8 atoms, 360 k-points, spin-polarised, 5 steps): 60 to 71 s each on 4 vCPUs.", "r²SCAN single point with band energies (8 atoms, 384 k-points, bands at 298 k-points): 17 s on 4 vCPUs (Intel Xeon 6975P-C).", "Together these used 31 vCPU-minutes."]}}